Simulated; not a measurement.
{"title": "Diffusion of Bi through ZrC, by Zr vacancies", "series": ["Bi in conducting carbides, on a metal's site", "Guests in ZrC, on the Zr site"], "method": "Plane-wave PAW DFT in our DFT code, in a neutral periodic cell of the ideal crystal, of fixed size, at 0 K, with no zero-point energy or spin–orbit coupling. The learned potentials PET-MAD-S 1.6 and PET-OMat-S 1.0 proposed starting structures, and give none of the values. r²SCAN relaxed them with quicker settings: a 2×2×2 k-mesh, a smearing of 0.2 eV, coarser grids, larger cores for a host's late metals, and plane waves that fade out around 390 eV. r²SCAN's energies are single points at those structures, on a 5×5×5 mesh (interpolated from a coarser one) with that cutoff at 390 eV and a search for lower electronic and magnetic states, and are extrapolated from a smearing of 0.1 eV to none. PBEsol, RPBE and optB86b-vdW gave single points on the coarse mesh, with spin only where r²SCAN has moments and with those structures stretched to each one's own lattice, and take r²SCAN's correction for the mesh.", "search": "As the barrier was high, each potential led a search of its own. In the one that is kept, the potential found 110 forms and tried 291 paths between them. Over both, r²SCAN made 95 relaxations, screened the saddles that could matter by single points, and made 62 climbing-image elastic bands, from bent starts. No saddle's vibrations were calculated. The search allows one vacancy, within 6.0 Å of the guest, and at most one host atom on a wrong site, so it leaves out clusters of vacancies. This is diffusion through the perfect lattice, while in a real film grain boundaries are often much faster.", "definitions": "The migration barrier is the highest saddle of the lowest path found on which the guest can travel without end, over the defect's lowest form. The pair has to travel as a whole, so the vacancy must also get round the guest, or leave it and come back. A binding energy is positive where the two attract. The activation energies are the highest saddle over the lone guest on its site, with and without the cost of making the vacancy, and hold at low temperature while few guests are paired. But where a vacancy costs less than the binding energy, most guests on these sites are paired in equilibrium, so the one with equilibrium vacancies counts from the pair, and equals the migration barrier. Clusters aren't allowed for. A guest that prefers another sort of site has to pay that difference too. A removed host atom goes to a reservoir at either of two limits. Each is where the host meets that pure element (hexagonal close-packed Zr; diamond) or, if that comes first, where the other element's vacancies cost nothing. Each method has its own limits, which are named as in r²SCAN. These are outer bounds, which ignore antisites, the host's other compounds and any that the guest would form. A relaxation volume is by how much the defect would swell a free crystal, and directions are on the conventional cell's three axes.", "known_errors": "Against measurements, the main method's activation energies with equilibrium vacancies, taken at a pure element's chemical potential or midway between the two and not at these records' narrower limits, were 51% off on average (2.25 eV, and at worst 101% too high, for Mo in MoSi₂) for 10 cases in TiC, ZrC, NbC, NiAl, MoSi₂, TiSi₂, CoSi₂ and TiN, and 9 were too high. That misses our mark for the values. The other functionals erred alike. The cell's size and the search's limits explain a part. The rest, which wasn't tested, is probably that real samples are off stoichiometry, and diffuse by clusters of defects or along boundaries. So diffusion in a real film may be many decades faster. The barrier wasn't checked apart from the other terms. In tests, a final mesh 1.6 times as dense moved 9 barriers by 0.01 eV on average (0.4% of their size, and 0.03 eV at most), and 21 vacancies' formation energies by 0.03 eV on average (1.4% of their size, and 0.13 eV at most). Cells of twice the size moved 14 barriers by 0.09 eV on average (3.0% of their size, and 0.39 eV at most), and 12 vacancies' formation energies by 0.07 eV on average (2.3% of their size, and 0.29 eV at most). VASP in our DFT code's place moved 7 barriers by 0.01 eV on average (0.3% of their size, and 0.02 eV at most), and 4 vacancies' formation energies by 0.01 eV on average (0.3% of their size, and 0.02 eV at most). The search can miss a lower path or form. Of 53 routes that a test searched again, twice as hard and with other potentials, 4 ended with a saddle or a resting form over 0.1 eV lower, and 2 with one that much higher, by up to 23% of the barrier. Binding energies are less sure in proportion. The denser mesh moved 7 of them by 0.03 eV on average (9% of their size, and 0.06 eV at most), and the larger cells moved 10 by 0.04 eV (10%, and 0.14 eV at most).", "host": {"name": "ZrC", "structure": "rock salt", "space_group": "Fm-3m (225)", "r²SCAN lattice constants, Å": [4.712, 4.712, 4.712], "r²SCAN bulk modulus, GPa": 230, "supercell": "128 sites, at least 13.33 Å from their images", "formation energy, eV per atom": {"r²SCAN": -1.06, "RPBE": -0.92, "optB86b-vdW": -0.99}, "r²SCAN mean Bader charges, e": {"Zr": 2.0, "C": -2.0}, "r²SCAN chemical potentials, in eV from the pure elements'": {"Zr-rich (where C vacancies cost nothing)": {"Zr": -0.98, "C": -1.14}, "C-rich": {"Zr": -2.13, "C": 0.0}}}, "values": {"migration barrier, eV": {"r²SCAN": 4.43, "RPBE": 4.3, "optB86b-vdW": 4.65}, "vacancy's formation energy, eV": {"against pure Zr": {"r²SCAN": 8.07, "RPBE": 7.06, "optB86b-vdW": 8.17}, "Zr-rich (where C vacancies cost nothing)": {"r²SCAN": 7.08, "RPBE": 6.09, "optB86b-vdW": 7.38}, "C-rich": {"r²SCAN": 5.94, "RPBE": 5.21, "optB86b-vdW": 6.19}}, "activation energy with equilibrium vacancies, eV": {"Zr-rich (where C vacancies cost nothing)": {"r²SCAN": 8.53, "RPBE": 7.59, "optB86b-vdW": 8.9}, "C-rich": {"r²SCAN": 7.38, "RPBE": 6.72, "optB86b-vdW": 7.72}}, "the lone vacancy": "It rebuilds itself, which gains 1.78 eV in r²SCAN with the quicker settings. Empty or shared sites: Zr, C, C. An atom of C lies off the sites, 1.35 Å from an atom of C. An atom of C lies off the sites, 1.35 Å from an atom of C.", "binding energy of the lowest pair, eV": {"r²SCAN": 2.98, "RPBE": 2.8, "optB86b-vdW": 3.13}, "the path's highest hop that moves the guest": {"in which": "the guest moves 2.91 Å", "its top over the lowest pair, eV": {"r²SCAN": 3.0, "RPBE": 3.15, "optB86b-vdW": 3.15}}, "directions": "That barrier is for travel in all three dimensions."}, "rates": {"about": "Each is log₁₀ of a rate in s⁻¹, as ν exp(−E/kT) with that functional's energy. ν is 3 THz, the frequency in a sine-shaped well of the limiting hop's r²SCAN height, length and mass. That leaves out the entropy and the number of equivalent hops, which can add two or more decades, and an error of 0.1 eV is 0.75 decades at 400 °C.", "one pair's passages over the highest saddle": {"100 °C": {"r²SCAN": -47.3, "RPBE": -45.6, "optB86b-vdW": -50.4}, "400 °C": {"r²SCAN": -20.7, "RPBE": -19.7, "optB86b-vdW": -22.4}, "800 °C": {"r²SCAN": -8.3, "RPBE": -7.7, "optB86b-vdW": -9.4}}}, "the lowest form, in r²SCAN": {"form": "The guest is on a site of Zr, 0.14 Å from its centre. Empty or shared sites: C (2.3 Å from the guest), C (2.3 Å from the guest), Zr (3.2 Å from the guest). An atom of C (3.9 Å from the guest) lies off the sites, 1.46 Å from an atom of C. An atom of C (3.9 Å from the guest) lies off the sites, 1.46 Å from an atom of C.", "guest's nearest atoms' distances, Å": {"C": [2.49, 2.49, 2.5, 2.5]}, "guest's Bader charge, e": 0.58, "guest's Bader volume, Å³": 24.7, "guest's moment, μB": 0.0, "relaxation volume, Å³": 1.3, "atoms around the guest (x y z from it, Å)": "C 2.49 -0.07 0.08; C -2.49 -0.08 0.07; C 0.00 -0.10 2.49; C 0.00 -2.50 0.09; Zr -2.47 2.24 0.10; Zr 2.47 -0.10 -2.24; Zr 2.48 2.26 0.12; Zr -2.48 -0.12 -2.26; Zr 0.00 2.23 2.56; Zr 0.00 -2.56 -2.23; Zr 2.38 -0.10 2.45; Zr -2.38 -2.45 0.10; Zr -2.39 -0.10 2.46; Zr 2.39 -2.46 0.10; Zr 0.00 -2.43 2.43"}, "the highest saddle, in r²SCAN": {"on a hop in which": "an atom of Zr moves 2.78 Å, an atom of C moves 2.48 Å and an atom of C moves 2.48 Å", "guest's nearest atoms' distances, Å": {"C": [2.31, 2.31, 2.41, 2.9, 2.91]}, "guest's Bader charge, e": 0.73, "guest's Bader volume, Å³": 21.2, "guest's moment, μB": 0.0, "relaxation volume, Å³": 14.5, "atoms around the guest (x y z from it, Å)": "C -0.16 -2.30 0.05; C 2.30 0.17 0.05; C -0.17 0.18 -2.39; C -0.42 2.73 0.87; C -2.73 0.45 0.90; Zr -1.28 1.31 2.41; Zr 2.23 -2.23 0.04; Zr -0.15 -2.23 -2.33; Zr 2.24 0.16 -2.33; Zr -0.17 -2.32 2.40; Zr 2.33 0.17 2.40; Zr -2.51 -2.32 0.10; Zr 2.31 2.52 0.10"}, "path": {"about": "Energies here are r²SCAN's with the quicker settings, over form A, which is the lowest with the final ones. These hops can be repeated without end, and each round advances the guest by 1.67 Å along [1 0 -1] on average.", "forms": {"A": {"energy, eV": 0.0, "form": "The guest is on a site of Zr, 0.14 Å from its centre. Empty or shared sites: C (2.3 Å from the guest), C (2.3 Å from the guest), Zr (3.2 Å from the guest). An atom of C (3.9 Å from the guest) lies off the sites, 1.46 Å from an atom of C. An atom of C (3.9 Å from the guest) lies off the sites, 1.46 Å from an atom of C."}, "B": {"energy, eV": 0.61, "form": "The guest is on a site of Zr, 0.05 Å from its centre. Empty or shared sites: C (2.3 Å from the guest), C (2.4 Å from the guest), Zr (3.3 Å from the guest). An atom of C (3.3 Å from the guest) lies off the sites, 1.36 Å from an atom of C. An atom of C (3.8 Å from the guest) lies off the sites, 1.45 Å from an atom of C."}, "C": {"energy, eV": 0.96, "form": "The guest is on a site of Zr, 0.12 Å from its centre. Empty or shared sites: C (2.3 Å from the guest), Zr (3.4 Å from the guest). An atom of C (3.0 Å from the guest) lies off the sites, 1.33 Å from an atom of C."}, "D": {"energy, eV": 0.93, "form": "The guest is on a site of Zr, 0.12 Å from its centre. Empty or shared sites: C (2.3 Å from the guest), Zr (3.3 Å from the guest). An atom of C (3.7 Å from the guest) lies off the sites, 1.33 Å from an atom of C."}, "E": {"energy, eV": 3.1, "form": "The guest is on a site of Zr, 0.16 Å from its centre. Empty or shared sites: C (2.2 Å from the guest), Zr (3.3 Å from the guest), C (4.1 Å from the guest). An atom of C (3.7 Å from the guest) lies off the sites, 1.34 Å from an atom of C. An atom of C (3.9 Å from the guest) lies off the sites, 1.5 Å from an atom of C."}, "F": {"energy, eV": 3.39, "form": "The guest is on a site of Zr, 0.17 Å from its centre. Empty or shared sites: C (2.2 Å from the guest), Zr (3.3 Å from the guest), C (4.1 Å from the guest). An atom of C (3.7 Å from the guest) lies off the sites, 1.33 Å from an atom of C. An atom of C (3.8 Å from the guest) lies off the sites, 1.49 Å from an atom of C."}, "G": {"energy, eV": 2.81, "form": "The guest is on a site of Zr, 0.21 Å from its centre. Empty or shared sites: C (2.2 Å from the guest), C (2.3 Å from the guest), Zr (3.2 Å from the guest), C (4.0 Å from the guest). An atom of C (3.5 Å from the guest) lies off the sites, 1.32 Å from an atom of C. An atom of C (3.9 Å from the guest) lies off the sites, 1.48 Å from an atom of C. An atom of C (4.0 Å from the guest) lies off the sites, 1.32 Å from an atom of C."}, "H": {"energy, eV": 3.01, "form": "The guest lies off the sites, 0.86 Å from the nearest. Empty or shared sites: Zr (0.9 Å from the guest), C (1.5 Å from the guest), Zr (3.0 Å from the guest). An atom of C (2.2 Å from the guest) lies off the sites, 1.4 Å from an atom of C."}}, "hops": [{"from": "A", "to": "B", "in which": "an atom of C moves 1.33 Å", "top, eV": 0.85}, {"from": "B", "to": "C", "in which": "an atom of C moves 2.03 Å", "top, eV": 2.23}, {"from": "C", "to": "D", "in which": "an atom of C moves 1.24 Å", "top, eV": 1.57}, {"from": "D", "to": "E", "in which": "an atom of C moves 2.07 Å", "top, eV": 4.35}, {"from": "E", "to": "F", "in which": "an atom of C moves 0.79 Å", "top, eV": 3.69}, {"from": "F", "to": "G", "in which": "an atom of C moves 2.24 Å", "top, eV": 3.49}, {"from": "G", "to": "G", "in which": "an atom of Zr moves 2.78 Å, an atom of C moves 2.48 Å and an atom of C moves 2.48 Å", "top, eV": 4.41}, {"from": "G", "to": "F", "in which": "an atom of C moves 2.24 Å", "top, eV": 3.49}, {"from": "F", "to": "E", "in which": "an atom of C moves 0.79 Å", "top, eV": 3.69}, {"from": "E", "to": "D", "in which": "an atom of C moves 2.07 Å", "top, eV": 4.35}, {"from": "D", "to": "H", "in which": "an atom of C moves 2.19 Å and an atom of C moves 2.17 Å", "top, eV": 4.26}, {"from": "H", "to": "D", "in which": "the guest moves 2.91 Å", "top, eV": 3.05}, {"from": "D", "to": "C", "in which": "an atom of C moves 1.24 Å", "top, eV": 1.57}, {"from": "C", "to": "B", "in which": "an atom of C moves 2.03 Å", "top, eV": 2.23}, {"from": "B", "to": "A", "in which": "an atom of C moves 1.33 Å", "top, eV": 0.85}]}, "run_times": ["r²SCAN relaxation of the perfect supercell, in our DFT code (128 atoms): 56 s on 16 vCPUs (AMD EPYC).", "r²SCAN single points at the full cutoff, on the fine mesh with a search for lower electronic states, and on the coarse mesh, in our DFT code (128 atoms): 667 s on 16 vCPUs (AMD EPYC).", "single points in PBEsol, RPBE, optB86b-vdW, in our DFT code (128 atoms): 83 s on 8 vCPUs (AMD EPYC).", "relaxations of a reference crystal or molecule in each functional, in our DFT code, 8 runs (2 to 8 atoms): 4 to 50 s each on 8 vCPUs (AMD EPYC, Intel Xeon 6975P-C).", "a search for forms and paths with the learned potential PET-OMat-S 1.0, which only proposes structures (127 atoms): 5,226 s on 8 vCPUs (AMD EPYC).", "a stretch of the search for the lowest path, which is many r²SCAN relaxations and elastic bands, in our DFT code, 2 runs (127 atoms): 673 to 1,268 s each on one H100.", "a search for forms and paths with the learned potential PET-MAD-S 1.6, which only proposes structures (127 atoms): 9,722 s on 8 vCPUs (AMD EPYC 9755).", "r²SCAN single points at the full cutoff, on the fine mesh with a search for lower electronic states, and on the coarse mesh, in our DFT code, 7 runs (127 to 128 atoms): 28 to 74 s each on one H100.", "single points in PBEsol, RPBE, optB86b-vdW, in our DFT code, 3 runs (127 to 128 atoms): 10 to 43 s each on one H100.", "a search for single sites' forms with the learned potential PET-OMat-S 1.0, which only proposes structures, 2 runs (127 to 128 atoms): 55 to 346 s each on 4 vCPUs (AMD EPYC, Intel Xeon).", "r²SCAN relaxations of one site, in our DFT code, 2 runs (127 to 128 atoms): 98 to 669 s each on 8 vCPUs (AMD EPYC, AMD EPYC 9755)."]}